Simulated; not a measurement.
{"formula": "Sc2V4Ga3N3", "space_group": "C2/c", "property": "orbital make-up of the electronic states", "method": {"name": "r²SCAN, with Löwdin's projections of the states", "program": "our DFT code", "known_error": "In our tests on 61 crystals, our DFT code and VASP agreed within 0.05 eV on a centre and 1 point on a share nine times in ten, but another choice of orbitals often changes a share by 10 to 60% of itself, and typically moves a centre by 0.1 eV, or by 0.3 for an early metal's d and 0.7 for a metal's p."}, "notes": ["Our DFT code projects the states on free atoms' orbitals, made orthogonal by Löwdin's method, and our own script averages over energy, so counts and shares are approximate.", "A shell's centre is the mean energy of the middle 80% of its filled states, over all its element's atoms, and its marks are the means around their 10% and 90% points. Its count includes its share of the bonds, so a formally empty shell has one too.", "What a shell has below the lowest energy that is counted, as in the 2s bands of N, O and F, is left out, so its count can be short.", "Energies are from the Fermi level, and states are counted down to −12 eV, or −17 for Ga 4s. A shell may have gaps between its marks, so its centre is a mean and needn't be a level. Weight in a distant band can pull a mark far out, and the centre too.", "Densities of states are of both spins, and are converged to about 5%, except beside narrow peaks and in dips. Those at the Fermi level are averaged over about 0.1 eV, so beside a steep edge they take in its tail.", "The rest of the states lies in shells that aren't named, such as most elements' outer s, or in no orbital, as between the atoms. Most metals' empty p shells aren't projected on, so their neighbours' counts and shares take in part of that weight.", "The d shell of Sc is wide enough to take in part of the neighbours' states, so its weight in the filled states and at the Fermi level can be too high."], "caution": "The crystal's structure or ground state is in some doubt; see the notes after the results.", "structure": {"cell": {"a": 9.073, "b": 5.262, "c": 13.145, "beta": 103.28}, "sites": [["Sc", "8f", 0.0437, 0.0801, 0.8915], ["V", "8f", 0.109, 0.4154, 0.075], ["V", "8f", 0.2256, 0.4192, 0.4247], ["Ga", "4e", 0, 0.459, 0.25], ["Ga", "8f", 0.2304, 0.1479, 0.2506], ["N", "4c", 0.25, 0.25, 0], ["N", "8f", 0.0818, 0.2448, 0.4998]], "relaxed_in": "r²SCAN", "starting_structure": "a calculated one from the Open Quantum Materials Database"}, "values": {"filled_shells": {"Sc 3d": {"electrons_per_atom": 1.7, "centre_eV": -2.78, "lower_mark_eV": -6.3, "upper_mark_eV": -0.4}, "V 3d": {"electrons_per_atom": 3.7, "centre_eV": -2.33, "lower_mark_eV": -5.9, "upper_mark_eV": -0.3}, "Ga 4s": {"electrons_per_atom": 1.1, "centre_eV": -7.07, "lower_mark_eV": -10.0, "upper_mark_eV": -3.2}, "Ga 4p": {"electrons_per_atom": 2.5, "centre_eV": -3.37, "lower_mark_eV": -7.9, "upper_mark_eV": -1.2}, "N 2p": {"electrons_per_atom": 4.1, "centre_eV": -5.53, "lower_mark_eV": -6.6, "upper_mark_eV": -4.1}}, "states_at_the_fermi_level_per_eV_per_atom": 0.44, "mean_states_per_eV_per_atom_in_ranges_from_the_fermi_level": {"−1.5 to 0 eV": 0.49, "−0.3 to 0 eV": 0.64, "0 to 0.3 eV": 0.49, "0 to 1.5 eV": 0.53}, "shares_at_the_fermi_level_percent": {"V 3d": 72, "Sc 3d": 12, "Ga 4p": 7, "N 2p": 5, "Ga 4s": 1, "the rest": 3}, "states_at_the_fermi_level_per_eV_per_atom_of_its_element": {"Sc 3d": 0.32, "V 3d": 0.94, "Ga 4s": 0.023, "Ga 4p": 0.12, "N 2p": 0.085}}, "ground_state": {"method": "r²SCAN", "program": "our DFT code", "energy_above_hull_meV_per_atom": 25, "magnetic_order": "antiferromagnetic"}, "notes_on_the_results": {"notes": ["Within 1.5 eV of the Fermi level the density of states, per eV and atom and averaged over about 0.1 eV, is highest (0.81) at the upper end of that range. Within 1.5 eV of the Fermi level it is lowest (0.28) at +0.45 eV.", "The remaining notes are on the crystal's structure and ground state.", "Only some starts reach its moments, and DFT often gives such a metal moments that the real one lacks, so this one's may not be real."]}, "run_times": {"this_property": ["Our DFT code, r²SCAN single point with density of states (24 atoms, 192 k-points, 1,350-point k-mesh for the density of states, spin-polarised): 24 min on 16 vCPUs (AMD EPYC)."]}}